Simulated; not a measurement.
{"formula": "Pb2BrF3", "space_group": "C2/m", "property": "refractive index and optical absorption", "method": {"name": "r²SCAN by independent particles, moved to HSE06's gap, without excitons, local fields, phonons or spin–orbit coupling", "program": "dft", "known_error": "In our tests on 54 crystals with direct gaps over 1.2 eV, it missed the refractive index measured below the gap by 3% on average, while Abbe numbers were about a quarter too high, and absorption near the edge was often only half the measured."}, "notes": ["If p, d or f levels of Pb form a band edge, spin–orbit coupling mixes them, which can shrink the spread between polarisations.", "The onsets share the error of HSE06's gap. In our tests on ten halides of Tl or Pb, HSE06 without spin–orbit coupling missed the measured gap by 0.3 eV on average, either way.", "In our tests on five halides of Tl or Pb, HSE06's gap with the coupling was 0.4 to 1.0 eV narrower than the measured one.", "The remaining notes are on the crystal's structure and ground state.", "Without spin–orbit coupling, the gap in r²SCAN of a halide of Tl or Pb is typically about 10% too narrow.", "With spin–orbit coupling a gap in r²SCAN is usually too narrow, so it needn't be nearer the real one than the gap without."], "caution": "Some of these results are doubtful; see the notes after them.", "structure": {"cell": {"a": 16.726, "b": 4.313, "c": 7.861, "beta": 119.78}, "sites": [["Pb", "4i", 0.0211, 0, 0.2735], ["Pb", "4i", 0.2953, 0, 0.765], ["Br", "4i", 0.3571, 0, 0.2588], ["F", "4i", 0.0908, 0, 0.05], ["F", "4i", 0.1933, 0, 0.4206], ["F", "4i", 0.4387, 0, 0.7748]], "relaxed_in": "r²SCAN", "starting_structure": "a calculated one from the Alexandria database"}, "values": {"refractive_index_at_long_wavelengths": 1.99, "electronic_permittivity": 3.95, "refractive_index_at_589_nm": 2.05, "refractive_index_at_589_nm_by_polarisation": {"nearly perpendicular to the ab plane": 2.0, "along b": 2.06, "at 8° from a": 2.09}, "birefringence_at_long_wavelengths": 0.08, "birefringence_at_589_nm": 0.091, "abbe_number": 24, "onset_of_direct_absorption_at_1_per_μm_eV": 4.69, "onset_above_band_gap_eV": 0.09, "onset_of_direct_absorption_at_10_per_μm_eV": 5.1, "direct_absorption_at_589_nm_per_μm": 0, "efficiency_of_an_ideal_solar_cell_0.5_μm_thick_by_direct_absorption_percent": 0.0}, "ground_state": {"method": "r²SCAN", "program": "dft", "energy_above_hull_meV_per_atom": 16, "magnetic_order": "none"}, "notes_on_the_results": {"notes": ["Every transition is moved up by 0.54 eV, which makes the least direct gap 4.63 eV, as in HSE06. The band gap in HSE06 is 4.61 eV, and without phonons nothing is absorbed between the two.", "The transition across r²SCAN's least direct gap, at Γ, is allowed: its Kane energy 2|p|²/m is 1.06 eV, as a mean over polarisations. That is summed over the 2 transitions within about 0.03 eV of the lowest.", "Some polarisation reaches 1 per μm at 4.64 eV, and at 4.98 eV all of them do, a spread of 0.33 eV. The first polarisation lies at 22° from a and the last along b, 90° apart.", "Up to 12 eV, the mean ε₂, smoothed by 0.1 eV, has peaks of 7.2 at 6.3 eV, 6.4 at 7.3 eV and 2.9 at 10.6 eV.", "Spin–orbit coupling, which is left out, narrows the least direct gap by 0.34 eV, and may move the onsets by as much.", "The remaining notes are on the crystal's structure and ground state.", "Started from a learned potential's guess instead, DFT relaxes the crystal into another form, with space group C2/m and 20.29 Å³ per atom, which is 4 meV per atom lower."]}, "run_times": {"this_property": ["HSE06 single point with band energies (12 atoms, 36 k-points, bands at 8 k-points): 22 s on 16 vCPUs (Intel Xeon).", "r²SCAN single point with independent-particle optics (12 atoms, 64 k-points, 32-point k-mesh for the optics, 104 bands, k·p interpolation between the k-points): 51 s on 4 vCPUs (Intel Xeon).", "r²SCAN single point with independent-particle optics (12 atoms, 64 k-points, 1 k-point for the optics, 26 empty bands): 20 s on 4 vCPUs (Intel Xeon).", "Together these used 11 vCPU-minutes."]}}